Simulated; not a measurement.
{"subject": "A step of wet etching: the Si–O bond of SiF₃–OSiH₃, attacked in water by HF₂⁻ with NH₄⁺, with 3 further water molecules", "context": "The cluster is a free molecule that stands for one site of SiO₂, with no lattice to hold it. The etchant is met in buffered HF. Clusters and etchants are crossed systematically, so this needn't be a workable etch, and one step's rate isn't a film's etch rate.", "cluster_smiles": "F[Si:1](F)(F)[O:2][SiH3]", "etchant_smiles": "[F-:3].F.[NH4+]", "numbered_atoms": "1 is the centre, 2 leaves it, and 3 or an atom like it attacks. Protons on N, O, S and halogens are free to move, so the names are of the starting forms.", "total_charge": 0, "method": {"search": "A learned potential (OrbMol-v2), with a correction for the solvent that we fitted to DFT, searched at random for the complexes, intermediates and saddles, with protons passing directly or by way of the other molecules. It kept only paths on which the named etchant breaks the named bond, though a water may bind the centre too, and which leave the cluster's other bonds whole. So an attack by another of the molecules, on another bond or on a capping group may be faster. Most of that search ran on a quicker network that we taught to copy the potential, which then refined the lowest. All structures are closed shells, so no path by way of radicals, or of the solid's own electrons and holes, was searched.", "structures_and_vibrations": "B3LYP-D4 in PySCF, in a C-PCM continuum of water with SMD's radii (but at least 2 Å for metals), then converged the lowest candidates, followed each saddle downhill to both its ends by relaxations in short steps, and gave the vibrations, by differences of its forces. Its basis is def2-SVP on H to F, and def2-TZVP on heavier atoms without the main groups' f functions, with diffuse functions on N, chalcogens and halogens. Every structure, vibration and energy here is from DFT or beyond. ", "energies": "Final energies are single points by PySCF, in the def2-TZVPD basis with density fitting, in SMD's continuum of water at 25 °C, with SMD18's radii for Br and I and at least 2 Å for each metal. Elements past Kr have def2's scalar-relativistic core potentials, and there is no other relativity, no spin–orbit coupling and no counterpoise correction. The second continuum is C-PCM, with 1.2 times the van der Waals radii (1.32 Å for H, and at least 2.4 Å for metals) and no surface tensions. The values in a vacuum are on the same structures. There most ions with two or more negative charges don't bind their last electrons, which only the basis holds in. CCSD(T) is a composite estimate of its basis limit in a vacuum, with ωB97M-V's solvation energy added: Hartree–Fock in quadruple zeta, MP2's correlation extrapolated from triple and quadruple zeta (both by PySCF), and Psi4's DLPNO-CCSD(T) less its local MP2 in triple zeta, with its normal cut-offs, but for a tight one on pairs and looser ones on triples. The bases are jun-cc-pV(n+d)Z for H, B to F and Al to Cl, cc-pwCVnZ for the d block, and aug-cc-pwCVnZ less its highest diffuse shell for the heavier p block, with core potentials from Cu on. The d block's outer cores and the heavier p block's d shells are correlated, and other cores are frozen. On 14 small reactions of ours, the local approximation was 0.014 eV (0.6% of their mean size) from canonical CCSD(T) on average, and at most 0.04 eV (3%), and bound every complex a little too weakly.", "charges_and_bond_orders": "Charges, Wiberg's bond orders (both in intrinsic atomic orbitals) and frontier levels are ωB97M-V's in SMD. Atoms are numbered by their lines in that point's own structure, and angles are in degrees.", "free_energies": "A free energy adds to each method's energy the zero-point and thermal terms of a rigid rotor and harmonic oscillator, with Grimme's free-rotor entropy for soft modes, at 1 mol/L. Each state is the lowest arrangement that was found for it, with no symmetry number or entropy of conformers, so values are for one bond. Changes of conformer and of hydrogen bonds, the moves of protons away from an intermediate's centre or within the reactants' and products' complexes, and a metal's uptake of water are all taken to be fast.", "barriers_and_rates": "The barrier is the largest rise in free energy along the path, from the separate reactants, their complex, or any intermediate that is reached before that rise's top. B3LYP-D4, with estimated thermal terms, judges which minima off the path are so reached. But where such a minimum seemed deep enough to raise the barrier, and its way in lay within about 30 kJ/mol of that top, ωB97M-V at 25 °C settles it for all methods. Every method's barrier is along the path that is lowest by ωB97M-V, which needn't be its own lowest. Rates are Eyring's, with no tunnelling or recrossing. The continuum is that of pure water at 25 °C at every temperature, which is a rough stand-in for a hot or concentrated bath, and its own entropy is counted in the energy. Bringing molecules together costs a gas's entropy here, so a barrier from the separate reactants probably grows too fast with temperature, by roughly 15 kJ/mol in 100 K, and these rates give no reliable activation energy."}, "known_errors": "These calculations missed their check against measurements, in every method. On 31 measured rates of molecules in water, ωB97M-V's barriers are 13 kJ/mol (17%) off on average, which is over a hundredfold in rate. It orders 49 of 53 clearly different pairs of molecules' rates rightly, but its differences are about as far off as the measured ones are large. Against 19 etch rates of Si, Ge and their compounds, each taken as one site's barrier, it's 27 kJ/mol (30%) off, and orders only 16 of 21 clear pairs rightly, so it doesn't predict selectivities. Its 22 activation energies are 30 kJ/mol (51%) too low on average. No molecule tested an oxidation, fluoride's attack on Si, or any bond of Si or Ge but Si–O, and nothing tested HfO₂, ZrO₂, a low-k film or any III–V compound but AlN. For Si–O bonds, ωB97M-V's barriers are 13 kJ/mol (19%) too high on average for four methylsiloxanes with H₃O⁺ and OH⁻, but 30 (30%) too low against six etch rates of silica. In our own tests, three new searches in place of the one, with an earlier and less thorough way of following them up, moved 102 barriers by 4 kJ/mol (6%) on average, 13 of them by over 10, and by at most 26. Converging and vibrating the structures again in a triple-zeta basis on every atom moved 21 smaller cases' barriers by 1.2 kJ/mol (1.4%) on average, and by at most 4. The forces leave out the grid's response. Adding it, on a finer grid, moved 34 structures' free energies by 0.3 kJ/mol on average (0.4% of a typical barrier), and by at most 3.", "separate_reactants": {"about": "The zero of every level is the cluster alone at 1 mol/L, and the etchant together with its waters at 1 mol/L, each in the continuum. That leaves out the coming together of HF₂⁻ and NH₄⁺ from a dilute bath, whose free energy is +11 kJ/mol by ωB97M-V at 1 mol/L, from three waters round each.", "cluster": {"centre": "Si2", "centre's_charge": 2.16, "centre's_neighbours": [{"atoms": "Si2–O5", "group": "O(Si), which leaves", "length_ang": 1.569, "bond_order": 0.81, "charge": -1.02, "hydrogen_bonds_accepted": 0}, {"atoms": "Si2–F1", "group": "F", "length_ang": 1.585, "bond_order": 0.66, "charge": -0.57, "hydrogen_bonds_accepted": 0, "angle_from_the_leaving_atom": 112}, {"atoms": "Si2–F3", "group": "F", "length_ang": 1.586, "bond_order": 0.66, "charge": -0.57, "hydrogen_bonds_accepted": 0, "angle_from_the_leaving_atom": 112}, {"atoms": "Si2–F4", "group": "F", "length_ang": 1.586, "bond_order": 0.66, "charge": -0.57, "hydrogen_bonds_accepted": 0, "angle_from_the_leaving_atom": 112}], "highest_filled_eV": -11.712, "lowest_empty_eV": 0.612}, "etchant_with_its_waters": {"molecules": "HF₂⁻ + NH₄⁺ + 3 H₂O", "highest_filled_eV": -11.541}}, "mechanism": "associative: the centre takes a new group, and the bond breaks afterwards", "lowest_path_found": [{"point": "the reactants' complex", "molecules": "Si₂H₃OF₃ + HF₂⁻ + NH₄⁺ + 3 H₂O", "free_energy_at_25_C_kJ_per_mol": {"ωB97M-V": 18.7, "PBE0-D3(BJ)": 24.1, "r²SCAN-D4": 14.7, "LC-ωPBE-D3(BJ)": 24.1, "ωB97M-V in C-PCM": 27.0}, "energy_without_thermal_terms_by_ωB97M-V_kJ_per_mol": -34.7, "centre": "Si2", "centre's_charge": 2.12, "centre's_neighbours": [{"atoms": "Si2–O5", "group": "O(Si), which leaves", "length_ang": 1.579, "bond_order": 0.8, "charge": -1.01, "hydrogen_bonds_accepted": 0}, {"atoms": "Si2–F1", "group": "F", "length_ang": 1.593, "bond_order": 0.65, "charge": -0.57, "hydrogen_bonds_accepted": 0, "angle_from_the_leaving_atom": 108}, {"atoms": "Si2–F3", "group": "F", "length_ang": 1.586, "bond_order": 0.66, "charge": -0.56, "hydrogen_bonds_accepted": 0, "angle_from_the_leaving_atom": 115}, {"atoms": "Si2–F4", "group": "F", "length_ang": 1.584, "bond_order": 0.66, "charge": -0.56, "hydrogen_bonds_accepted": 0, "angle_from_the_leaving_atom": 115}]}, {"point": "saddle 1", "what": "Between the two ends of its descents, Si2–F7 forms and H16 moves from F7 to F8.", "unstable_mode_per_cm": "98i", "that_mode_mostly_changes": ["Si2–F7"], "free_energy_at_25_C_kJ_per_mol": {"ωB97M-V": 21.1, "PBE0-D3(BJ)": 29.1, "r²SCAN-D4": 19.2, "LC-ωPBE-D3(BJ)": 28.6, "ωB97M-V in C-PCM": 29.3}, "energy_without_thermal_terms_by_ωB97M-V_kJ_per_mol": -37.1, "centre": "Si2", "centre's_charge": 2.08, "centre's_neighbours": [{"atoms": "Si2–O5", "group": "O(Si), which leaves", "length_ang": 1.594, "bond_order": 0.78, "charge": -1.01, "hydrogen_bonds_accepted": 0}, {"atoms": "Si2–F1", "group": "F", "length_ang": 1.613, "bond_order": 0.61, "charge": -0.59, "hydrogen_bonds_accepted": 0, "angle_from_the_leaving_atom": 103}, {"atoms": "Si2–F3", "group": "F", "length_ang": 1.593, "bond_order": 0.65, "charge": -0.57, "hydrogen_bonds_accepted": 0, "angle_from_the_leaving_atom": 118}, {"atoms": "Si2–F4", "group": "F", "length_ang": 1.592, "bond_order": 0.65, "charge": -0.57, "hydrogen_bonds_accepted": 0, "angle_from_the_leaving_atom": 118}, {"atoms": "Si2–F7", "group": "F", "length_ang": 2.34, "bond_order": 0.16, "charge": -0.59, "hydrogen_bonds_accepted": 2, "angle_from_the_leaving_atom": 81}], "other_changing_bonds": [{"atoms": "F7–H16", "length_ang": 1.263, "bond_order": 0.31}, {"atoms": "F8–H16", "length_ang": 1.051, "bond_order": 0.5}]}, {"point": "intermediate 1", "what": "an adduct", "molecules": "Si₂H₃OF₄⁻ + HF + NH₄⁺ + 3 H₂O", "free_energy_at_25_C_kJ_per_mol": {"ωB97M-V": -19.3, "PBE0-D3(BJ)": -12.3, "r²SCAN-D4": -21.2, "LC-ωPBE-D3(BJ)": -14.4, "ωB97M-V in C-PCM": -11.9}, "energy_without_thermal_terms_by_ωB97M-V_kJ_per_mol": -84.6, "centre": "Si2", "centre's_charge": 2.04, "centre's_neighbours": [{"atoms": "Si2–O5", "group": "O(Si), which leaves", "length_ang": 1.641, "bond_order": 0.7, "charge": -1.03, "hydrogen_bonds_accepted": 0}, {"atoms": "Si2–F1", "group": "F", "length_ang": 1.715, "bond_order": 0.49, "charge": -0.61, "hydrogen_bonds_accepted": 1, "angle_from_the_leaving_atom": 92}, {"atoms": "Si2–F3", "group": "F", "length_ang": 1.696, "bond_order": 0.51, "charge": -0.63, "hydrogen_bonds_accepted": 1, "angle_from_the_leaving_atom": 91}, {"atoms": "Si2–F4", "group": "F", "length_ang": 1.628, "bond_order": 0.61, "charge": -0.59, "hydrogen_bonds_accepted": 0, "angle_from_the_leaving_atom": 121}, {"atoms": "Si2–F8", "group": "F", "length_ang": 1.643, "bond_order": 0.58, "charge": -0.58, "hydrogen_bonds_accepted": 1, "angle_from_the_leaving_atom": 122}]}, {"point": "saddle 2", "what": "Between the two ends of its descents, Si2–F8 forms, H21 moves from O10 to O5, H24 moves from O12 to O10 and H25 moves from F8 to O12.", "unstable_mode_per_cm": "67i", "that_mode_mostly_changes": ["Si2–F8"], "free_energy_at_25_C_kJ_per_mol": {"ωB97M-V": 0.3, "PBE0-D3(BJ)": 12.7, "r²SCAN-D4": -4.6, "LC-ωPBE-D3(BJ)": 8.4, "ωB97M-V in C-PCM": 10.5}, "energy_without_thermal_terms_by_ωB97M-V_kJ_per_mol": -63.8, "centre": "Si2", "centre's_charge": 2.02, "centre's_neighbours": [{"atoms": "Si2–O5", "group": "O(Si), which leaves", "length_ang": 1.691, "bond_order": 0.63, "charge": -1.01, "hydrogen_bonds_accepted": 1}, {"atoms": "Si2–F1", "group": "F", "length_ang": 1.666, "bond_order": 0.55, "charge": -0.63, "hydrogen_bonds_accepted": 0, "angle_from_the_leaving_atom": 90}, {"atoms": "Si2–F3", "group": "F", "length_ang": 1.635, "bond_order": 0.58, "charge": -0.61, "hydrogen_bonds_accepted": 0, "angle_from_the_leaving_atom": 104}, {"atoms": "Si2–F4", "group": "F", "length_ang": 1.706, "bond_order": 0.5, "charge": -0.59, "hydrogen_bonds_accepted": 1, "angle_from_the_leaving_atom": 89}, {"atoms": "Si2–F7", "group": "F", "length_ang": 1.661, "bond_order": 0.57, "charge": -0.61, "hydrogen_bonds_accepted": 0, "angle_from_the_leaving_atom": 156}, {"atoms": "Si2–F8", "group": "FH", "length_ang": 2.535, "bond_order": 0.1, "charge": -0.55, "hydrogen_bonds_accepted": 1, "angle_from_the_leaving_atom": 80}], "other_changing_bonds": [{"atoms": "F8–H25", "length_ang": 1.081, "bond_order": 0.47}, {"atoms": "O12–H25", "length_ang": 1.284, "bond_order": 0.35}]}, {"point": "intermediate 2", "what": "an adduct", "molecules": "Si₂H₄OF₅⁻ + NH₄⁺ + 3 H₂O", "free_energy_at_25_C_kJ_per_mol": {"ωB97M-V": -39.0, "PBE0-D3(BJ)": -24.5, "r²SCAN-D4": -40.7, "LC-ωPBE-D3(BJ)": -31.2, "ωB97M-V in C-PCM": -29.6}, "energy_without_thermal_terms_by_ωB97M-V_kJ_per_mol": -115.2, "centre": "Si2", "centre's_charge": 2.0, "centre's_neighbours": [{"atoms": "Si2–O5", "group": "OH(Si), which leaves", "length_ang": 1.886, "bond_order": 0.4, "charge": -0.85, "hydrogen_bonds_accepted": 0}, {"atoms": "Si2–F1", "group": "F", "length_ang": 1.687, "bond_order": 0.51, "charge": -0.62, "hydrogen_bonds_accepted": 0, "angle_from_the_leaving_atom": 86}, {"atoms": "Si2–F3", "group": "F", "length_ang": 1.695, "bond_order": 0.5, "charge": -0.61, "hydrogen_bonds_accepted": 1, "angle_from_the_leaving_atom": 88}, {"atoms": "Si2–F4", "group": "F", "length_ang": 1.704, "bond_order": 0.5, "charge": -0.61, "hydrogen_bonds_accepted": 1, "angle_from_the_leaving_atom": 88}, {"atoms": "Si2–F7", "group": "F", "length_ang": 1.671, "bond_order": 0.55, "charge": -0.63, "hydrogen_bonds_accepted": 0, "angle_from_the_leaving_atom": 179}, {"atoms": "Si2–F8", "group": "F", "length_ang": 1.709, "bond_order": 0.49, "charge": -0.62, "hydrogen_bonds_accepted": 1, "angle_from_the_leaving_atom": 88}]}, {"point": "saddle 3", "what": "Between the two ends of its descents, Si2–O5 breaks.", "unstable_mode_per_cm": "60i", "that_mode_mostly_changes": ["Si2–O5"], "free_energy_at_25_C_kJ_per_mol": {"ωB97M-V": -18.6, "PBE0-D3(BJ)": -7.4, "r²SCAN-D4": -18.8, "LC-ωPBE-D3(BJ)": -8.6, "ωB97M-V in C-PCM": -13.1}, "energy_without_thermal_terms_by_ωB97M-V_kJ_per_mol": -85.5, "centre": "Si2", "centre's_charge": 2.08, "centre's_neighbours": [{"atoms": "Si2–O5", "group": "OH(Si), which leaves", "length_ang": 3.049, "bond_order": 0.04, "charge": -0.89, "hydrogen_bonds_accepted": 1}, {"atoms": "Si2–F1", "group": "F", "length_ang": 1.637, "bond_order": 0.59, "charge": -0.6, "hydrogen_bonds_accepted": 0, "angle_from_the_leaving_atom": 71}, {"atoms": "Si2–F3", "group": "F", "length_ang": 1.621, "bond_order": 0.6, "charge": -0.6, "hydrogen_bonds_accepted": 0, "angle_from_the_leaving_atom": 179}, {"atoms": "Si2–F4", "group": "F", "length_ang": 1.639, "bond_order": 0.59, "charge": -0.6, "hydrogen_bonds_accepted": 0, "angle_from_the_leaving_atom": 70}, {"atoms": "Si2–F7", "group": "F", "length_ang": 1.69, "bond_order": 0.52, "charge": -0.61, "hydrogen_bonds_accepted": 1, "angle_from_the_leaving_atom": 85}, {"atoms": "Si2–F8", "group": "F", "length_ang": 1.678, "bond_order": 0.54, "charge": -0.62, "hydrogen_bonds_accepted": 0, "angle_from_the_leaving_atom": 86}]}, {"point": "the products' complex", "molecules": "SiH₂OF₅⁻ + SiH₄O + NH₄⁺ + 2 H₂O", "free_energy_at_25_C_kJ_per_mol": {"ωB97M-V": -41.7, "PBE0-D3(BJ)": -24.8, "r²SCAN-D4": -40.9, "LC-ωPBE-D3(BJ)": -33.1, "ωB97M-V in C-PCM": -29.7}, "energy_without_thermal_terms_by_ωB97M-V_kJ_per_mol": -116.9, "centre": "Si2", "centre's_charge": 2.01, "centre's_neighbours": [{"atoms": "Si2–O5", "group": "OH(Si), which leaves", "length_ang": 3.827, "bond_order": 0, "charge": -0.9, "hydrogen_bonds_accepted": 1}, {"atoms": "Si2–F1", "group": "F", "length_ang": 1.676, "bond_order": 0.54, "charge": -0.64, "hydrogen_bonds_accepted": 0}, {"atoms": "Si2–F3", "group": "F", "length_ang": 1.679, "bond_order": 0.53, "charge": -0.65, "hydrogen_bonds_accepted": 0}, {"atoms": "Si2–F4", "group": "F", "length_ang": 1.756, "bond_order": 0.44, "charge": -0.59, "hydrogen_bonds_accepted": 2}, {"atoms": "Si2–F7", "group": "F", "length_ang": 1.686, "bond_order": 0.52, "charge": -0.65, "hydrogen_bonds_accepted": 0}, {"atoms": "Si2–F8", "group": "F", "length_ang": 1.682, "bond_order": 0.52, "charge": -0.63, "hydrogen_bonds_accepted": 0}, {"atoms": "Si2–O12", "group": "OH₂", "length_ang": 1.879, "bond_order": 0.41, "charge": -0.71, "hydrogen_bonds_accepted": 0}]}], "barrier": {"at_25_C_kJ_per_mol": {"ωB97M-V": 21.1, "PBE0-D3(BJ)": 29.1, "r²SCAN-D4": 21.9, "LC-ωPBE-D3(BJ)": 28.6, "ωB97M-V in C-PCM": 29.3}, "range_over_the_methods_kJ_per_mol": 8.2, "that_range_as_percent_of_ωB97M-V's_barrier": 39, "by_ωB97M-V_it_runs": "from the separate reactants to saddle 1", "its_parts_by_ωB97M-V_kJ_per_mol": {"energy_in_a_vacuum": -47.0, "the_continuum": 9.9, "zero_point_energy": 6.0, "thermal_enthalpy": 1.2, "minus_T_times_entropy": 50.9}, "the_same_rise_by_the_structures'_B3LYP-D4_kJ_per_mol": 30.3}, "rates": [{"celsius": 25, "barrier_by_ωB97M-V_kJ_per_mol": 21.1, "log10_of_the_rate_per_second_with_1_mol_per_L_of_etchant_with_its_parts_together": {"ωB97M-V": 9.1, "PBE0-D3(BJ)": 7.7, "r²SCAN-D4": 9.0, "LC-ωPBE-D3(BJ)": 7.8, "ωB97M-V in C-PCM": 7.7}}, {"celsius": 80, "barrier_by_ωB97M-V_kJ_per_mol": 30.8, "log10_of_the_rate_per_second_with_1_mol_per_L_of_etchant_with_its_parts_together": {"ωB97M-V": 8.3, "PBE0-D3(BJ)": 7.1, "r²SCAN-D4": 8.6, "LC-ωPBE-D3(BJ)": 7.2, "ωB97M-V in C-PCM": 7.1}}], "another_path": {"mechanism": "associative: the centre takes a new group, and the bond breaks afterwards", "points": ["the reactants' complex", "saddle 1", "intermediate 1", {"point": "saddle 4", "what": "Between the two ends of its descents, Si2–F8 forms, H25 moves from F8 to O12 and H26 moves from O12 to O11.", "unstable_mode_per_cm": "51i", "that_mode_mostly_changes": ["Si2–F8"], "free_energy_at_25_C_kJ_per_mol": {"ωB97M-V": 2.8, "PBE0-D3(BJ)": 12.4, "r²SCAN-D4": -2.0, "LC-ωPBE-D3(BJ)": 8.5, "ωB97M-V in C-PCM": 12.0}, "energy_without_thermal_terms_by_ωB97M-V_kJ_per_mol": -67.4, "centre": "Si2", "centre's_charge": 2.02, "centre's_neighbours": [{"atoms": "Si2–O5", "group": "O(Si), which leaves", "length_ang": 1.704, "bond_order": 0.61, "charge": -1.01, "hydrogen_bonds_accepted": 1}, {"atoms": "Si2–F1", "group": "F", "length_ang": 1.683, "bond_order": 0.53, "charge": -0.62, "hydrogen_bonds_accepted": 0, "angle_from_the_leaving_atom": 89}, {"atoms": "Si2–F3", "group": "F", "length_ang": 1.637, "bond_order": 0.57, "charge": -0.61, "hydrogen_bonds_accepted": 0, "angle_from_the_leaving_atom": 103}, {"atoms": "Si2–F4", "group": "F", "length_ang": 1.67, "bond_order": 0.54, "charge": -0.63, "hydrogen_bonds_accepted": 0, "angle_from_the_leaving_atom": 89}, {"atoms": "Si2–F7", "group": "F", "length_ang": 1.663, "bond_order": 0.57, "charge": -0.62, "hydrogen_bonds_accepted": 0, "angle_from_the_leaving_atom": 158}, {"atoms": "Si2–F8", "group": "FH", "length_ang": 2.552, "bond_order": 0.1, "charge": -0.55, "hydrogen_bonds_accepted": 1, "angle_from_the_leaving_atom": 81}], "other_changing_bonds": [{"atoms": "F8–H25", "length_ang": 1.072, "bond_order": 0.48}, {"atoms": "O12–H25", "length_ang": 1.297, "bond_order": 0.34}]}, {"point": "intermediate 3", "what": "an adduct", "molecules": "Si₂H₃OF₅²⁻ + NH₄⁺ + H₃O⁺ + 2 H₂O", "free_energy_at_25_C_kJ_per_mol": {"ωB97M-V": -32.0, "PBE0-D3(BJ)": -19.2, "r²SCAN-D4": -37.3, "LC-ωPBE-D3(BJ)": -27.0, "ωB97M-V in C-PCM": -17.2}, "energy_without_thermal_terms_by_ωB97M-V_kJ_per_mol": -109.2, "centre": "Si2", "centre's_charge": 1.98, "centre's_neighbours": [{"atoms": "Si2–O5", "group": "O(Si), which leaves", "length_ang": 1.795, "bond_order": 0.49, "charge": -0.98, "hydrogen_bonds_accepted": 1}, {"atoms": "Si2–F1", "group": "F", "length_ang": 1.702, "bond_order": 0.5, "charge": -0.64, "hydrogen_bonds_accepted": 0, "angle_from_the_leaving_atom": 89}, {"atoms": "Si2–F3", "group": "F", "length_ang": 1.695, "bond_order": 0.51, "charge": -0.65, "hydrogen_bonds_accepted": 0, "angle_from_the_leaving_atom": 89}, {"atoms": "Si2–F4", "group": "F", "length_ang": 1.726, "bond_order": 0.48, "charge": -0.62, "hydrogen_bonds_accepted": 1, "angle_from_the_leaving_atom": 90}, {"atoms": "Si2–F7", "group": "F", "length_ang": 1.694, "bond_order": 0.53, "charge": -0.65, "hydrogen_bonds_accepted": 0, "angle_from_the_leaving_atom": 180}, {"atoms": "Si2–F8", "group": "F", "length_ang": 1.732, "bond_order": 0.47, "charge": -0.62, "hydrogen_bonds_accepted": 1, "angle_from_the_leaving_atom": 89}]}, {"point": "saddle 5", "what": "Between the two ends of its descents, H25 moves from O12 to O5.", "unstable_mode_per_cm": "476i", "that_mode_mostly_changes": ["O12–H25", "O5–H25"], "free_energy_at_25_C_kJ_per_mol": {"ωB97M-V": -39.0, "PBE0-D3(BJ)": -27.0, "r²SCAN-D4": -44.5, "LC-ωPBE-D3(BJ)": -34.7, "ωB97M-V in C-PCM": -27.6}, "energy_without_thermal_terms_by_ωB97M-V_kJ_per_mol": -108.8, "note": "By ωB97M-V, with the thermal terms, it lies under a neighbouring minimum, and so is no barrier from that side.", "centre": "Si2", "centre's_charge": 1.99, "centre's_neighbours": [{"atoms": "Si2–O5", "group": "OH(Si), which leaves", "length_ang": 1.846, "bond_order": 0.43, "charge": -0.9, "hydrogen_bonds_accepted": 0}, {"atoms": "Si2–F1", "group": "F", "length_ang": 1.695, "bond_order": 0.5, "charge": -0.63, "hydrogen_bonds_accepted": 0, "angle_from_the_leaving_atom": 87}, {"atoms": "Si2–F3", "group": "F", "length_ang": 1.685, "bond_order": 0.52, "charge": -0.65, "hydrogen_bonds_accepted": 0, "angle_from_the_leaving_atom": 88}, {"atoms": "Si2–F4", "group": "F", "length_ang": 1.722, "bond_order": 0.48, "charge": -0.62, "hydrogen_bonds_accepted": 1, "angle_from_the_leaving_atom": 89}, {"atoms": "Si2–F7", "group": "F", "length_ang": 1.682, "bond_order": 0.54, "charge": -0.64, "hydrogen_bonds_accepted": 0, "angle_from_the_leaving_atom": 179}, {"atoms": "Si2–F8", "group": "F", "length_ang": 1.715, "bond_order": 0.49, "charge": -0.61, "hydrogen_bonds_accepted": 1, "angle_from_the_leaving_atom": 89}], "other_changing_bonds": [{"atoms": "O5–H25", "length_ang": 1.182, "bond_order": 0.43}, {"atoms": "O12–H25", "length_ang": 1.234, "bond_order": 0.39}]}, "intermediate 2", "saddle 3", "the products' complex"], "barrier_at_25_C_kJ_per_mol": {"ωB97M-V": 22.1, "PBE0-D3(BJ)": 29.1, "r²SCAN-D4": 21.9, "LC-ωPBE-D3(BJ)": 28.6, "ωB97M-V in C-PCM": 29.3}}, "other_minima": [{"point": "intermediate 4", "what": "an adduct", "molecules": "Si₂H₅O₂F₄⁻ + HF + NH₄⁺ + 2 H₂O", "free_energy_at_25_C_kJ_per_mol": {"ωB97M-V": -15.4, "PBE0-D3(BJ)": -3.2, "r²SCAN-D4": -18.8, "LC-ωPBE-D3(BJ)": -10.7, "ωB97M-V in C-PCM": -7.5}, "energy_without_thermal_terms_by_ωB97M-V_kJ_per_mol": -91.6, "centre": "Si2", "centre's_charge": 1.97, "centre's_neighbours": [{"atoms": "Si2–O5", "group": "O(Si), which leaves", "length_ang": 1.742, "bond_order": 0.54, "charge": -1.0, "hydrogen_bonds_accepted": 1}, {"atoms": "Si2–F1", "group": "F", "length_ang": 1.706, "bond_order": 0.5, "charge": -0.61, "hydrogen_bonds_accepted": 1, "angle_from_the_leaving_atom": 94}, {"atoms": "Si2–F3", "group": "F", "length_ang": 1.691, "bond_order": 0.53, "charge": -0.64, "hydrogen_bonds_accepted": 0, "angle_from_the_leaving_atom": 173}, {"atoms": "Si2–F4", "group": "F", "length_ang": 1.69, "bond_order": 0.51, "charge": -0.65, "hydrogen_bonds_accepted": 0, "angle_from_the_leaving_atom": 90}, {"atoms": "Si2–F8", "group": "F", "length_ang": 1.694, "bond_order": 0.51, "charge": -0.63, "hydrogen_bonds_accepted": 0, "angle_from_the_leaving_atom": 91}, {"atoms": "Si2–O12", "group": "OH₂", "length_ang": 1.917, "bond_order": 0.38, "charge": -0.69, "hydrogen_bonds_accepted": 0, "angle_from_the_leaving_atom": 87}]}], "ways_into_side_wells": [{"from": "the reactants' complex", "to": "an adduct", "point": "held point 1", "what": "No lower saddle was found for this part, in which Si2–O10 forms. In its place this is the structure relaxed with Si2–O10 held apart, from which DFT falls to the bonded side when it's let go.", "force_left_on_that_bond_eV_per_ang": 0.07, "free_energy_at_25_C_kJ_per_mol": {"ωB97M-V": 30.7, "PBE0-D3(BJ)": 36.0, "r²SCAN-D4": 31.8, "LC-ωPBE-D3(BJ)": 32.2, "ωB97M-V in C-PCM": 41.2}, "energy_without_thermal_terms_by_ωB97M-V_kJ_per_mol": -19.7, "centre": "Si2", "centre's_charge": 2.13, "centre's_neighbours": [{"atoms": "Si2–O5", "group": "O(Si), which leaves", "length_ang": 1.573, "bond_order": 0.81, "charge": -1.01, "hydrogen_bonds_accepted": 0}, {"atoms": "Si2–F1", "group": "F", "length_ang": 1.587, "bond_order": 0.66, "charge": -0.57, "hydrogen_bonds_accepted": 0, "angle_from_the_leaving_atom": 110}, {"atoms": "Si2–F3", "group": "F", "length_ang": 1.586, "bond_order": 0.66, "charge": -0.56, "hydrogen_bonds_accepted": 0, "angle_from_the_leaving_atom": 113}, {"atoms": "Si2–F4", "group": "F", "length_ang": 1.585, "bond_order": 0.66, "charge": -0.56, "hydrogen_bonds_accepted": 0, "angle_from_the_leaving_atom": 114}, {"atoms": "Si2–O10", "group": "OH₂", "length_ang": 3.368, "bond_order": 0, "charge": -0.84, "hydrogen_bonds_accepted": 0, "angle_from_the_leaving_atom": 71}]}, {"from": "an adduct", "to": "an adduct", "point": "saddle 6", "what": "Between the two ends of its descents, H16 moves from F8 to F7 and H24 moves from O11 to O12.", "unstable_mode_per_cm": "428i", "that_mode_mostly_changes": ["O11–H24", "O12–H24"], "free_energy_at_25_C_kJ_per_mol": {"ωB97M-V": 9.6, "PBE0-D3(BJ)": 5.6, "r²SCAN-D4": -4.2, "LC-ωPBE-D3(BJ)": 4.0, "ωB97M-V in C-PCM": 17.8}, "energy_without_thermal_terms_by_ωB97M-V_kJ_per_mol": -49.4, "centre": "Si2", "centre's_charge": 2.01, "centre's_neighbours": [{"atoms": "Si2–O5", "group": "O(Si), which leaves", "length_ang": 1.667, "bond_order": 0.66, "charge": -1.01, "hydrogen_bonds_accepted": 1}, {"atoms": "Si2–F1", "group": "F", "length_ang": 1.699, "bond_order": 0.5, "charge": -0.64, "hydrogen_bonds_accepted": 0, "angle_from_the_leaving_atom": 92}, {"atoms": "Si2–F3", "group": "F", "length_ang": 1.635, "bond_order": 0.61, "charge": -0.6, "hydrogen_bonds_accepted": 0, "angle_from_the_leaving_atom": 120}, {"atoms": "Si2–F4", "group": "F", "length_ang": 1.689, "bond_order": 0.52, "charge": -0.64, "hydrogen_bonds_accepted": 0, "angle_from_the_leaving_atom": 91}, {"atoms": "Si2–O11", "group": "OH", "length_ang": 1.694, "bond_order": 0.63, "charge": -0.8, "hydrogen_bonds_accepted": 1, "angle_from_the_leaving_atom": 119}], "other_changing_bonds": [{"atoms": "F7–H16", "length_ang": 1.183, "bond_order": 0.37}, {"atoms": "F8–H16", "length_ang": 1.107, "bond_order": 0.44}, {"atoms": "O11–H24", "length_ang": 1.24, "bond_order": 0.38}, {"atoms": "O12–H24", "length_ang": 1.176, "bond_order": 0.45}]}, {"from": "intermediate 1", "to": "intermediate 4", "point": "saddle 7", "what": "Between the two ends of its descents, Si2–O11 forms.", "unstable_mode_per_cm": "72i", "that_mode_mostly_changes": ["Si2–O11"], "free_energy_at_25_C_kJ_per_mol": {"ωB97M-V": 2.8, "PBE0-D3(BJ)": 10.7, "r²SCAN-D4": 1.0, "LC-ωPBE-D3(BJ)": 6.8, "ωB97M-V in C-PCM": 8.5}, "energy_without_thermal_terms_by_ωB97M-V_kJ_per_mol": -63.4, "centre": "Si2", "centre's_charge": 2.03, "centre's_neighbours": [{"atoms": "Si2–O5", "group": "O(Si), which leaves", "length_ang": 1.691, "bond_order": 0.63, "charge": -1.01, "hydrogen_bonds_accepted": 1}, {"atoms": "Si2–F1", "group": "F", "length_ang": 1.653, "bond_order": 0.58, "charge": -0.61, "hydrogen_bonds_accepted": 0, "angle_from_the_leaving_atom": 147}, {"atoms": "Si2–F3", "group": "F", "length_ang": 1.633, "bond_order": 0.58, "charge": -0.61, "hydrogen_bonds_accepted": 0, "angle_from_the_leaving_atom": 108}, {"atoms": "Si2–F4", "group": "F", "length_ang": 1.693, "bond_order": 0.52, "charge": -0.63, "hydrogen_bonds_accepted": 0, "angle_from_the_leaving_atom": 89}, {"atoms": "Si2–F8", "group": "F", "length_ang": 1.674, "bond_order": 0.54, "charge": -0.63, "hydrogen_bonds_accepted": 0, "angle_from_the_leaving_atom": 89}, {"atoms": "Si2–O11", "group": "OH₂", "length_ang": 2.935, "bond_order": 0.06, "charge": -0.74, "hydrogen_bonds_accepted": 1, "angle_from_the_leaving_atom": 76}]}], "net_reaction": {"about": "That bond's reaction with the neutral reagent, between separate molecules in the continuum with no explicit water, each at 1 mol/L but for water, which is pure. Against eight measured equilibria, ωB97M-V's net reactions are 28 kJ/mol (109%) too favourable for the four in which HF replaces a borate's OH, and 6 (47%) off on average for the rest. Against the NBS tables (Wagman et al., J. Phys. Chem. Ref. Data 11, Suppl. 2, 1982), ωB97M-V in SMD hydrates a lone HF 14 kJ/mol (43%) too weakly, and a water 4 kJ/mol (16%) too strongly, which by itself makes the side with HF too high.", "smiles": "F + F[Si](F)(F)O[SiH3] >> F[Si](F)(F)F + O[SiH3]", "free_energy_at_25_C_kJ_per_mol": {"ωB97M-V": -10.3, "PBE0-D3(BJ)": -9.0, "r²SCAN-D4": -14.7, "LC-ωPBE-D3(BJ)": -5.9, "CCSD(T)": -10.4, "ωB97M-V in C-PCM": -7.1}, "energy_without_thermal_terms_by_ωB97M-V_kJ_per_mol": -5.2}, "other_saddles_or_held_points": {"about": "These are the structures' own B3LYP-D4 energies, with no thermal terms, above the reactants' complex. None is on the paths above.", "list": [{"between": ["intermediate 4", "an adduct"], "is_a_saddle": true, "energy_kJ_per_mol": -30.8, "changing_bonds_ang": ["O–H 1.25", "F–H 1.24", "O–H 1.49", "O–H 1.04", "O–H 1.17", "O–H 1.12"]}, {"between": ["the products' complex", "an adduct"], "is_a_saddle": true, "energy_kJ_per_mol": -19.4, "changing_bonds_ang": ["Si–O 2.75"]}, {"between": ["the products' complex", "an adduct"], "is_a_saddle": true, "energy_kJ_per_mol": -13.9, "changing_bonds_ang": ["Si–O 2.91", "F–H 1.03", "O–H 1.38"]}, {"between": ["the products' complex", "intermediate 4"], "is_a_saddle": true, "energy_kJ_per_mol": -13.2, "changing_bonds_ang": ["Si–O 2.16", "F–H 1.56", "F–H 1.16", "O–H 1.19", "O–H 1.04", "O–H 1.48"]}, {"between": ["intermediate 4", "an adduct"], "is_a_saddle": true, "energy_kJ_per_mol": -2.0, "changing_bonds_ang": ["Si–F 2.44", "F–H 1.05", "F–H 1.26"]}]}, "starts_in_the_search": 9237, "series": ["Si–OSiH₃, with OH or F on the centre, in which what changes is the number of F groups on the centre", "Si–OSiH₃, with F or OSiH₃ on the centre, in which what changes is the number of OSiH₃ groups on the centre", "SiF₃ bound to another Si through O, in which what changes is the group that leaves", "Si–OSiH₃, with F or CH₃ on the centre, in which what changes is the number of CH₃ groups on the centre", "SiF₃ bound to SiH₃ through a bridge, in which what changes is the bridge", "SiF₃–OSiH₃ with each etchant"], "structures_ang": {"the separate cluster": ["F -0.840 -1.371 2.127", "Si -1.008 -0.107 1.184", "F -0.867 1.173 2.108", "F -2.503 -0.129 0.655", "O 0.038 -0.112 0.014", "Si 1.081 0.096 -1.262", "H 1.416 1.532 -1.351", "H 0.395 -0.367 -2.486", "H 2.287 -0.714 -0.989"], "the reactants' complex": ["F 2.673 1.141 -1.964", "Si 1.162 0.782 -1.609", "F 0.939 -0.657 -2.236", "F 1.150 0.673 -0.029", "O 0.233 1.912 -2.204", "Si -1.264 2.465 -2.682", "F -1.458 0.035 -0.890", "F -1.161 -2.034 0.037", "N -0.530 -0.866 2.508", "O -1.587 1.547 1.381", "O 1.424 -2.837 0.071", "O 2.261 -1.373 2.240", "H -1.000 3.654 -3.521", "H -2.050 2.848 -1.493", "H -1.948 1.424 -3.476", "H -1.321 -0.988 -0.456", "H -0.926 -1.159 3.406", "H -0.870 -1.478 1.743", "H -0.831 0.106 2.281", "H 0.512 -0.935 2.534", "H -1.564 1.100 0.506", "H -0.983 2.299 1.291", "H 1.825 -2.611 -0.781", "H 0.482 -2.561 -0.012", "H 2.764 -0.600 1.942", "H 2.068 -1.886 1.415"], "saddle 1": ["F -2.712 -1.986 -1.136", "Si -1.181 -1.505 -0.969", "F -1.035 -0.603 -2.273", "F -1.315 -0.654 0.370", "O -0.381 -2.883 -0.916", "Si 1.124 -3.595 -0.929", "F 0.994 -0.677 -0.721", "F 1.161 1.577 -1.218", "N 0.799 2.159 1.617", "O 1.579 -0.550 1.915", "O -1.446 2.515 -1.400", "O -2.005 2.374 1.286", "H 1.841 -3.294 0.327", "H 1.893 -3.142 -2.107", "H 0.870 -5.050 -1.025", "H 1.098 0.548 -1.012", "H 1.129 2.310 0.653", "H 1.072 1.189 1.897", "H 1.220 2.848 2.248", "H -0.245 2.250 1.621", "H 1.372 -0.711 0.967", "H 0.966 -1.118 2.406", "H -1.938 1.902 -1.967", "H -0.524 2.183 -1.417", "H -1.915 2.395 0.301", "H -2.422 1.520 1.479"], "intermediate 1": ["F 2.463 0.897 -0.765", "Si 0.947 1.013 -1.560", "F -0.517 1.041 -2.416", "F 1.622 1.998 -2.667", "O 0.216 1.633 -0.228", "Si 0.640 2.375 1.185", "F -1.497 0.094 2.084", "F 1.026 -0.607 -1.822", "N -2.499 0.103 -0.550", "O -1.029 -2.313 -0.973", "O 2.548 -1.087 1.182", "O -0.063 -1.729 1.528", "H 1.228 1.417 2.147", "H -0.581 2.986 1.754", "H 1.630 3.445 0.904", "H 3.045 -1.855 0.862", "H -2.248 0.301 0.436", "H -2.188 -0.865 -0.770", "H -1.992 0.745 -1.176", "H -3.511 0.195 -0.688", "H -0.315 -1.962 -1.535", "H -1.228 -3.201 -1.310", "H 2.635 -0.416 0.476", "H -0.387 -2.045 0.649", "H 0.890 -1.475 1.393", "H -0.835 -0.690 1.862"], "saddle 2": ["F -0.230 2.392 -0.013", "Si 0.977 1.244 -0.010", "F 2.244 2.252 -0.235", "F 1.903 -0.184 0.113", "O 0.539 0.798 -1.581", "Si 0.998 -0.466 -2.541", "F 0.897 1.226 1.649", "F -0.934 -0.343 0.500", "N -0.353 -0.964 3.139", "O -1.874 1.849 -2.455", "O 2.360 -1.400 2.542", "O -2.888 0.115 -0.750", "H 2.462 -0.470 -2.776", "H 0.585 -1.772 -1.975", "H 0.304 -0.269 -3.837", "H 2.297 -0.991 1.654", "H -0.734 -0.722 2.204", "H -0.452 -0.159 3.766", "H -0.860 -1.763 3.533", "H 0.662 -1.198 3.024", "H -0.953 1.612 -2.190", "H -1.942 1.607 -3.391", "H 2.628 -2.317 2.379", "H -2.606 0.761 -1.469", "H -1.831 -0.155 -0.073", "H -3.201 -0.683 -1.206"], "intermediate 2": ["F -2.095 1.047 1.937", "Si -1.808 0.438 0.390", "F -1.345 -0.201 -1.110", "F -2.209 -1.133 0.915", "O -0.047 0.128 0.991", "Si 0.556 0.587 2.504", "F -3.371 0.734 -0.121", "F -1.286 1.983 -0.120", "N 1.264 2.218 -1.214", "O -0.766 -3.323 0.077", "O 0.945 -0.257 -2.554", "O 1.326 -1.603 -0.174", "H 1.977 0.174 2.468", "H 0.455 2.051 2.651", "H -0.143 -0.123 3.594", "H 1.418 3.057 -1.783", "H 0.976 -0.466 -3.500", "H 1.995 2.160 -0.497", "H 1.294 1.366 -1.816", "H 0.330 2.260 -0.760", "H -1.347 -2.609 0.414", "H -0.702 -3.961 0.803", "H 0.677 -2.353 -0.154", "H 0.000 -0.279 -2.295", "H 0.536 -0.584 0.465", "H 1.369 -1.311 -1.112"], "saddle 3": ["F -2.245 -0.387 -1.956", "Si -0.650 -0.285 -2.309", "F -0.451 -0.288 -3.918", "F 0.812 -0.163 -1.578", "O -1.015 -0.249 0.718", "Si -2.578 0.070 1.164", "F -0.786 1.395 -2.201", "F -0.542 -1.952 -2.148", "N 0.696 -2.445 0.452", "O 1.030 1.354 1.319", "O 0.964 3.016 -0.812", "O 2.856 -0.702 0.952", "H -3.380 -1.118 0.799", "H -2.661 0.292 2.631", "H -3.106 1.276 0.480", "H 0.626 -2.712 -0.537", "H 0.334 2.506 -1.361", "H 0.631 -3.278 1.046", "H 1.594 -1.938 0.629", "H -0.079 -1.779 0.659", "H -0.292 0.388 0.981", "H 0.994 1.839 2.157", "H 1.043 2.042 0.601", "H 0.535 3.872 -0.664", "H 3.383 -0.836 1.754", "H 2.288 0.082 1.142"], "the products' complex": ["F 0.411 -0.516 -3.185", "Si -0.430 -0.633 -1.740", "F -1.815 -1.222 -2.484", "F 0.970 -0.036 -0.865", "O 0.912 2.464 0.064", "Si 0.340 3.698 -0.893", "F 0.124 -2.197 -1.443", "F -0.982 0.954 -1.830", "N 1.772 -1.823 1.127", "O -0.871 -2.896 1.449", "O -0.928 1.153 1.695", "O -1.322 -0.731 -0.090", "H 0.899 4.947 -0.324", "H 0.794 3.533 -2.294", "H -1.140 3.776 -0.849", "H 0.974 1.571 -0.349", "H 2.453 -2.506 0.778", "H 2.144 -1.379 1.974", "H 1.594 -1.107 0.398", "H 0.874 -2.303 1.343", "H -1.308 -2.875 2.315", "H -1.065 -3.773 1.082", "H -1.716 1.692 1.863", "H -0.285 1.759 1.263", "H -1.207 -1.574 0.425", "H -1.194 0.024 0.569"], "saddle 4": ["F 2.497 -1.214 -1.426", "Si 1.896 -1.462 0.126", "F 2.163 -3.075 0.203", "F 1.268 -1.255 1.660", "O 0.311 -1.379 -0.494", "Si -0.241 -1.537 -2.043", "F 3.351 -0.903 0.708", "F 1.624 1.075 0.111", "N 0.083 1.243 2.462", "O -1.668 -0.512 1.153", "O -2.343 1.516 -0.534", "O 0.085 2.185 -1.306", "H 0.106 -0.368 -2.886", "H 0.281 -2.772 -2.679", "H -1.718 -1.631 -1.951", "H -2.221 0.741 0.069", "H 0.783 1.285 1.699", "H 0.524 0.889 3.316", "H -0.303 2.177 2.639", "H -0.952 -0.955 0.630", "H -0.672 0.589 2.154", "H -2.240 -1.217 1.492", "H -2.895 1.190 -1.261", "H 0.206 1.914 -2.231", "H 0.930 1.551 -0.553", "H -0.857 1.923 -1.057"], "intermediate 3": ["F -2.189 0.991 2.176", "Si -1.811 0.463 0.603", "F -1.379 -0.057 -0.951", "F -2.206 -1.160 1.040", "O -0.113 0.200 1.125", "Si 0.581 0.688 2.540", "F -3.410 0.723 0.109", "F -1.406 2.086 0.154", "N 0.942 2.122 -1.275", "O -0.843 -3.179 -0.111", "O 1.381 -0.427 -2.581", "O 1.116 -1.517 -0.203", "H 2.025 0.358 2.424", "H 0.450 2.150 2.750", "H 0.038 -0.028 3.721", "H 0.974 2.901 -1.942", "H 2.226 -0.556 -3.042", "H 1.709 2.231 -0.602", "H 1.064 1.224 -1.784", "H 0.033 2.128 -0.764", "H -1.435 -2.531 0.340", "H -0.735 -3.913 0.514", "H 0.429 -2.275 -0.228", "H 0.696 -0.693 -3.216", "H 0.625 -0.755 0.343", "H 1.238 -1.173 -1.142"], "saddle 5": ["F -1.228 2.806 0.950", "Si -1.187 1.575 -0.215", "F -1.056 0.287 -1.293", "F -2.262 0.637 0.750", "O 0.221 0.850 0.733", "Si 0.738 1.351 2.242", "F -2.480 2.249 -1.055", "F -0.064 2.478 -1.145", "N -1.401 -1.960 1.105", "O 1.977 1.253 -2.460", "O 0.263 -2.728 -1.104", "O 1.748 -0.548 -0.513", "H 1.799 0.388 2.623", "H 1.315 2.713 2.204", "H -0.366 1.280 3.222", "H -2.181 -2.615 1.231", "H 0.692 -3.597 -1.045", "H -1.769 -0.995 0.967", "H -0.833 -2.250 0.282", "H -0.812 -1.981 1.945", "H 1.215 1.756 -2.095", "H 1.701 0.984 -3.349", "H 1.263 -1.365 -0.803", "H -0.165 -2.713 -1.975", "H 0.950 0.143 0.127", "H 1.921 0.000 -1.331"], "intermediate 4": ["F 0.339 -1.447 -1.866", "Si -0.681 -0.146 -1.448", "F -2.017 -0.859 -2.202", "F -1.100 -0.901 0.004", "O 0.572 0.734 -0.618", "Si 1.665 1.807 -1.223", "F 0.676 -1.788 2.647", "F -0.324 0.667 -2.890", "N 0.619 -3.262 0.231", "O 0.503 0.537 2.005", "O -1.872 1.968 1.523", "O -1.864 1.293 -0.997", "H 1.017 3.026 -1.768", "H 2.524 1.203 -2.270", "H 2.527 2.209 -0.081", "H 0.563 -2.599 -0.568", "H 0.657 -2.731 1.123", "H -0.218 -3.856 0.230", "H 0.610 -0.801 2.394", "H 1.451 -3.856 0.142", "H 1.240 1.059 2.360", "H 0.578 0.582 1.001", "H -1.743 2.920 1.660", "H -1.062 1.541 1.882", "H -1.872 1.578 -0.022", "H -2.787 1.124 -1.250"], "held point 1": ["F -1.133 0.059 -3.700", "Si -0.202 0.208 -2.423", "F 0.632 1.539 -2.638", "F -1.186 0.458 -1.206", "O 0.698 -1.073 -2.260", "Si 1.993 -1.977 -1.736", "F -0.155 -0.971 1.668", "F 0.455 -1.840 3.773", "N -1.675 1.254 1.602", "O 1.679 0.564 0.348", "O 0.204 3.020 0.376", "O -1.513 -2.607 0.019", "H 1.776 -2.380 -0.335", "H 2.039 -3.167 -2.614", "H 3.227 -1.178 -1.887", "H 0.194 -1.469 2.874", "H -1.960 1.564 2.537", "H -1.137 0.355 1.670", "H -2.514 1.114 1.030", "H -1.068 1.978 1.162", "H 1.247 1.440 0.362", "H 1.055 -0.020 0.830", "H -0.017 3.379 -0.499", "H 0.517 3.781 0.889", "H -1.014 -1.993 0.607", "H -2.141 -2.039 -0.450"], "saddle 6": ["F 1.713 -1.136 -1.919", "Si 0.071 -0.722 -1.780", "F -0.180 -1.309 -3.286", "F -1.550 -0.257 -1.704", "O -0.125 -1.720 -0.460", "Si 0.918 -2.755 0.317", "F -0.854 1.748 1.867", "F 1.407 1.465 2.090", "N -2.177 -0.556 1.188", "O -1.093 2.702 -0.632", "O 0.548 0.885 -1.539", "O 2.489 1.458 -0.225", "H 0.140 -3.348 1.430", "H 2.082 -2.024 0.869", "H 1.375 -3.827 -0.596", "H 0.312 1.599 1.992", "H -2.416 -1.124 2.008", "H -1.535 -1.082 0.563", "H -1.702 0.325 1.493", "H -3.034 -0.324 0.676", "H -2.015 2.636 -0.925", "H -1.100 2.427 0.316", "H -0.157 1.561 -1.275", "H 1.582 1.158 -0.911", "H 2.129 1.453 0.716", "H 3.169 0.765 -0.274"], "saddle 7": ["F 2.226 -0.076 2.523", "Si 2.342 0.283 0.913", "F 3.943 0.443 0.633", "F 2.104 1.906 1.333", "O 1.535 0.562 -0.547", "Si 1.155 1.988 -1.302", "F -1.922 -0.429 -2.325", "F 2.279 -1.359 0.596", "N -2.465 1.053 -0.015", "O 0.044 -1.513 -1.525", "O -0.492 -0.085 1.579", "O -0.688 -2.756 0.805", "H 2.336 2.875 -1.413", "H 0.055 2.698 -0.608", "H 0.695 1.616 -2.662", "H -1.049 -0.914 -1.984", "H -3.410 0.902 0.353", "H -2.363 0.567 -0.929", "H -1.750 0.664 0.654", "H -2.310 2.059 -0.141", "H -0.218 -2.042 -0.731", "H 0.653 -0.815 -1.174", "H -0.529 0.022 2.541", "H -0.561 -1.053 1.424", "H -1.553 -3.193 0.841", "H -0.058 -3.404 1.161"]}, "run_times": ["search by a learned potential (OrbMol-v2) plus a model of solvation (26 atoms): 540 s on 32 vCPUs (Intel Xeon).", "convergence of saddles, with the descents to their ends, by B3LYP-D4 in C-PCM water, in PySCF, 13 runs (26 atoms): 281 to 1,061 s each on 8 vCPUs (AMD EPYC, Intel Xeon).", "relaxation of the lowest candidates by B3LYP-D4 in C-PCM water, in PySCF, 6 runs (26 atoms): 377 to 804 s each on 8 vCPUs (AMD EPYC, Intel Xeon).", "vibrations by B3LYP-D4 in C-PCM water, in PySCF, 16 runs (17 to 26 atoms): 160 to 1,278 s each on 16 vCPUs (AMD EPYC, Intel Xeon).", "def2-TZVPD single points in PySCF, in four functionals in SMD water, and in ωB97M-V also in C-PCM and a vacuum, 24 runs (2 to 26 atoms): 11 to 1,263 s each on 4 vCPUs (AMD EPYC, Intel Xeon).", "search by a learned potential (OrbMol-v2) plus a model of solvation, 4 runs (2 to 9 atoms): 11 to 175 s each on 4 vCPUs (AMD EPYC, Intel Xeon).", "relaxation of the lowest candidates by B3LYP-D4 in C-PCM water, in PySCF, 7 runs (2 to 17 atoms): 12 to 290 s each on 4 vCPUs (AMD EPYC, Intel Xeon).", "vibrations by B3LYP-D4 in C-PCM water, in PySCF, 4 runs (2 to 9 atoms): 7 to 130 s each on 4 vCPUs (AMD EPYC).", "search by a learned potential (OrbMol-v2) plus a model of solvation, 2 runs (17 atoms): 312 to 483 s each on 16 vCPUs (AMD EPYC)."]}